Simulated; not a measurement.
{"formula": "TaNbB", "space_group": "Cmcm", "property": "Bader charges", "method": {"name": "r²SCAN, with Bader's analysis of the density", "program": "our DFT code", "known_error": "In our tests on over 100 crystals, our DFT code's and VASP's mean charges of an element differed by 0.01 e in the median, and by about 0.3 e at most, in perchlorates, where our DFT code's match a calculation with all the electrons."}, "notes": ["A Bader charge is not an oxidation state: in a salt it's usually smaller, and in an alloy it also counts how the atoms share the space.", "Our own script averages the atoms' charges, and gives any maximum of the density on a bond between two like atoms of a non-metal or metalloid to those atoms.", "Electrons between the atoms, as in an electride, count as an atom's unless the density has a maximum there.", "The values leave out spin–orbit coupling."], "structure": {"cell": {"a": 3.302, "b": 15.577, "c": 3.191}, "sites": [["Ta", "4c", 0, 0.1972, 0.25], ["Nb", "4c", 0, 0.4173, 0.25], ["B", "4c", 0, 0.0325, 0.25]], "relaxed_in": "r²SCAN", "starting_structure": "a calculated one from the Open Quantum Materials Database"}, "values": {"mean_charges_e": {"Ta": 0.1, "Nb": 0.97, "B": -1.08}, "mean_basin_volumes_Å3": {"Ta": 17.6, "Nb": 13.5, "B": 9.9}}, "ground_state": {"method": "r²SCAN", "program": "our DFT code", "energy_above_hull_meV_per_atom": 34, "magnetic_order": "none"}, "run_times": {"this_property": ["Our DFT code, r²SCAN single point with Bader charges (6 atoms, 1,024 k-points): 25 s on 4 vCPUs (AMD EPYC)."]}}